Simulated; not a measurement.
{"material": "amorphous La₀.₇Nd₀.₃O₁.₅ on GaN", "family": "amorphous insulators on GaN and silicon carbide", "design": {"channel": "GaN", "host": "La", "guest": "Nd", "share": 0.3, "nitrogen": 0}, "what": "one periodic stack of amorphous La₀.₇Nd₀.₃O₁.₅ and GaN(0001), with two interfaces", "formula": "Ga120La28Nd12H18N120O69", "method": "Quenched from the melt with the learned potential PET-MAD, and partly relaxed in r²SCAN (our DFT code) with the channel's inner planes held. The barriers use this stack's line-up, HSE06 edges for the channel, and dielectric-dependent PBE0 edges for the vibrating glass. The channel is two mirrored halves, whose backs are capped with hydrogen and face each other across a gap.", "check_against_measurements": {"summary": "Barriers for holes were compared with 18 photoemission values from three groups, mostly of simple oxides on GaN. A change of insulator within one group's values was 0.63 eV off, against 1.03 eV for predicting no change, but among the metal oxides alone it was hardly better than predicting no change. Barriers for electrons failed the same check (1.6 eV off, no better than no change), and oxynitrides, the interface's own dipole and the other properties are unchecked.", "properties": {"barrier for holes": {"bar": "missed, with an error in a change of 0.63 eV, where 0.5 was allowed and predicting no change gives 1.03", "least_change_taken_as_resolved": "0.65 eV"}}, "failed": {"barrier for electrons": "an error in a change of 1.63 eV, against a bar of 0.50 and 1.60 for predicting no change"}}, "known_limit": "Against 12 measured cases on GaN and SiC, ten of this method's conduction edges were within about 0.8 eV, as often high as low. MgO's was about 3 eV too low, and that of an oxide of Al and Ti 1.5 eV too high. So a change in the barrier for electrons between insulators was no better than predicting none. Where our DFT code holds a lanthanide's 4f shell in the core, it uses pslibrary's PAW files with an added f projector. That projector was set by agreement with VASP, so a repeat in VASP isn't wholly independent.", "caveats": ["The learned potential treated Nd as La. DFT has Nd with its 4f shell in the core, so the edges leave out any 4f levels.", "By our own rule, a cell is partly crystallised if its cations' strongest Bragg peak is over half a perfect crystal's. Glassy ones have 0.15 to 0.4 of it, and some lie between.", "The hybrid's gaps of these glasses can miss those of real films by about 2 eV either way. Silica's is 9.9 eV against a measured 8.9 (Afanas'ev and Stesmans, 2000), and MgO's barriers on GaN are 2.3 eV for holes and 0.1 for electrons, against a measured 1.2 and 2.8 (Supardan and colleagues, 2019)."], "against_photoemission": "This very pair wasn't compared. In the check's La₂O₃ on GaN, the barrier for holes is 0.97 eV below one group's measured value. This design may miss by another amount.", "quench_ps": 13.8, "partly_crystallised": false, "strongest_bragg_peak_of_the_cations": 0.387, "barriers_ev": {"electrons": 1.453, "holes": 0.491}, "r2scan_gap_at_one_k_point_ev": 2.239, "largest_force_left_ev_angstrom": 0.066, "structure_from_learned_potential": {"lattice_angstrom": [[9.567, 5.524, 0.0], [-9.567, 5.524, 0.0], [0.0, 0.0, 49.758]], "sites_fractional": [["Ga", 0.9986, 0.5005, 0.5647], ["Ga", 0.1613, 0.8293, 0.5647], ["Ga", 0.0053, 0.0012, 0.5665], ["Ga", 0.1668, 0.3358, 0.5559], ["Ga", 0.3315, 0.6692, 0.5639], ["Ga", 0.3371, 0.171, 0.553], ["Ga", 0.4855, 0.489, 0.5652], ["Ga", 0.6635, 0.8287, 0.5666], ["Ga", 0.5014, 0.0048, 0.5667], ["Ga", 0.6671, 0.3365, 0.5648], ["Ga", 0.8293, 0.6632, 0.5641], ["Ga", 0.835, 0.1622, 0.5663], ["N", 0.1647, 0.6671, 0.5509], ["N", 0.3314, 0.999, 0.5513], ["N", 0.1664, 0.1677, 0.5497], ["N", 0.3313, 0.5032, 0.5496], ["N", 0.5009, 0.8377, 0.5524], ["N", 0.5034, 0.3366, 0.549], ["N", 0.657, 0.6593, 0.5525], ["N", 0.8349, 0.9957, 0.5528], ["N", 0.6692, 0.1675, 0.5526], ["N", 0.8334, 0.4991, 0.5507], ["N", 0.9979, 0.8339, 0.5516], ["N", 0.9971, 0.3311, 0.5512], ["Ga", 0.1661, 0.6663, 0.5119], ["Ga", 0.3334, 0.9958, 0.5109], ["Ga", 0.1635, 0.1647, 0.5095], ["Ga", 0.3357, 0.5028, 0.5105], ["Ga", 0.5012, 0.8345, 0.5127], ["Ga", 0.5044, 0.3375, 0.51], ["Ga", 0.6659, 0.6666, 0.5127], ["Ga", 0.8329, 0.9989, 0.5129], ["Ga", 0.6669, 0.1666, 0.5128], ["Ga", 0.8336, 0.5003, 0.5119], ["Ga", 0.9995, 0.8332, 0.5123], ["Ga", 0.9966, 0.3331, 0.5111], ["N", 0.0, 0.5, 0.4988], ["N", 0.1667, 0.8333, 0.4988], ["N", 0.0, 0.0, 0.4988], ["N", 0.1667, 0.3333, 0.4988], ["N", 0.3333, 0.6667, 0.4988], ["N", 0.3333, 0.1667, 0.4988], ["N", 0.5, 0.5, 0.4988], ["N", 0.6667, 0.8333, 0.4988], ["N", 0.5, 0.0, 0.4988], ["N", 0.6667, 0.3333, 0.4988], ["N", 0.8333, 0.6667, 0.4988], ["N", 0.8333, 0.1667, 0.4988], ["Ga", 0.0, 0.5, 0.4595], ["Ga", 0.1667, 0.8333, 0.4595], ["Ga", 0.0, 0.0, 0.4595], ["Ga", 0.1667, 0.3333, 0.4595], ["Ga", 0.3333, 0.6667, 0.4595], ["Ga", 0.3333, 0.1667, 0.4595], ["Ga", 0.5, 0.5, 0.4595], ["Ga", 0.6667, 0.8333, 0.4595], ["Ga", 0.5, 0.0, 0.4595], ["Ga", 0.6667, 0.3333, 0.4595], ["Ga", 0.8333, 0.6667, 0.4595], ["Ga", 0.8333, 0.1667, 0.4595], ["N", 0.1667, 0.6667, 0.4466], ["N", 0.3333, 1.0, 0.4466], ["N", 0.1667, 0.1667, 0.4466], ["N", 0.3333, 0.5, 0.4466], ["N", 0.5, 0.8333, 0.4466], ["N", 0.5, 0.3333, 0.4466], ["N", 0.6667, 0.6667, 0.4466], ["N", 0.8333, 1.0, 0.4466], ["N", 0.6667, 0.1667, 0.4466], ["N", 0.8333, 0.5, 0.4466], ["N", 0.0, 0.8333, 0.4466], ["N", 1.0, 0.3333, 0.4466], ["Ga", 0.1667, 0.6667, 0.4073], ["Ga", 0.3333, 1.0, 0.4073], ["Ga", 0.1667, 0.1667, 0.4073], ["Ga", 0.3333, 0.5, 0.4073], ["Ga", 0.5, 0.8333, 0.4073], ["Ga", 0.5, 0.3333, 0.4073], ["Ga", 0.6667, 0.6667, 0.4073], ["Ga", 0.8333, 1.0, 0.4073], ["Ga", 0.6667, 0.1667, 0.4073], ["Ga", 0.8333, 0.5, 0.4073], ["Ga", 0.0, 0.8333, 0.4073], ["Ga", 1.0, 0.3333, 0.4073], ["N", 0.0, 0.5, 0.3944], ["N", 0.1667, 0.8333, 0.3944], ["N", 0.0, 0.0, 0.3944], ["N", 0.1667, 0.3333, 0.3944], ["N", 0.3333, 0.6667, 0.3944], ["N", 0.3333, 0.1667, 0.3944], ["N", 0.5, 0.5, 0.3944], ["N", 0.6667, 0.8333, 0.3944], ["N", 0.5, 0.0, 0.3944], ["N", 0.6667, 0.3333, 0.3944], ["N", 0.8333, 0.6667, 0.3944], ["N", 0.8333, 0.1667, 0.3944], ["Ga", 0.0, 0.5, 0.3551], ["Ga", 0.1667, 0.8333, 0.3551], ["Ga", 0.0, 0.0, 0.3551], ["Ga", 0.1667, 0.3333, 0.3551], ["Ga", 0.3333, 0.6667, 0.3551], ["Ga", 0.3333, 0.1667, 0.3551], ["Ga", 0.5, 0.5, 0.3551], ["Ga", 0.6667, 0.8333, 0.3551], ["Ga", 0.5, 0.0, 0.3551], ["Ga", 0.6667, 0.3333, 0.3551], ["Ga", 0.8333, 0.6667, 0.3551], ["Ga", 0.8333, 0.1667, 0.3551], ["N", 0.1667, 0.6667, 0.3422], ["N", 0.3333, 1.0, 0.3422], ["N", 0.1667, 0.1667, 0.3422], ["N", 0.3333, 0.5, 0.3422], ["N", 0.5, 0.8333, 0.3422], ["N", 0.5, 0.3333, 0.3422], ["N", 0.6667, 0.6667, 0.3422], ["N", 0.8333, 1.0, 0.3422], ["N", 0.6667, 0.1667, 0.3422], ["N", 0.8333, 0.5, 0.3422], ["N", 0.0, 0.8333, 0.3422], ["N", 1.0, 0.3333, 0.3422], ["H", 0.3333, 1.0, 0.3217], ["H", 0.1667, 0.1667, 0.3217], ["H", 0.3333, 0.5, 0.3217], ["H", 0.5, 0.8333, 0.3217], ["H", 0.6667, 0.6667, 0.3217], ["H", 0.6667, 0.1667, 0.3217], ["H", 0.8333, 0.5, 0.3217], ["H", 0.0, 0.8333, 0.3217], ["H", 1.0, 0.3333, 0.3217], ["Ga", 0.9969, 0.4964, 0.0097], ["Ga", 0.1726, 0.8279, 0.9985], ["Ga", 0.0006, 0.998, 0.9999], ["Ga", 0.1621, 0.3318, 0.9993], ["Ga", 0.3328, 0.6614, 0.0099], ["Ga", 0.3357, 0.1638, 0.9975], ["Ga", 0.5, 0.4997, 0.9972], ["Ga", 0.6688, 0.8313, 0.9979], ["Ga", 0.4988, 0.9982, 0.9978], ["Ga", 0.6688, 0.3345, 0.9981], ["Ga", 0.838, 0.6708, 0.0007], ["Ga", 0.8307, 0.1634, 0.9994], ["N", 0.1658, 0.6625, 0.0151], ["N", 0.3341, 0.9973, 0.012], ["N", 0.1692, 0.1678, 0.0117], ["N", 0.333, 0.4943, 0.0134], ["N", 0.4999, 0.8319, 0.0124], ["N", 0.5015, 0.334, 0.0113], ["N", 0.666, 0.665, 0.0121], ["N", 0.8315, 0.9973, 0.0127], ["N", 0.6638, 0.165, 0.0118], ["N", 0.8314, 0.4995, 0.0137], ["N", 0.0082, 0.8337, 0.013], ["N", 0.9969, 0.3292, 0.0142], ["Ga", 0.1665, 0.6688, 0.0548], ["Ga", 0.3339, 0.0005, 0.0513], ["Ga", 0.1676, 0.166, 0.0513], ["Ga", 0.3339, 0.4959, 0.0531], ["Ga", 0.5039, 0.8372, 0.0527], ["Ga", 0.4999, 0.3331, 0.051], ["Ga", 0.6658, 0.6665, 0.0515], ["Ga", 0.8333, 0.9994, 0.0518], ["Ga", 0.6662, 0.1669, 0.0514], ["Ga", 0.8295, 0.4996, 0.0533], ["Ga", 0.0014, 0.834, 0.052], ["Ga", 0.9996, 0.3297, 0.0535], ["N", 0.0, 0.5, 0.0651], ["N", 0.1667, 0.8333, 0.0651], ["N", 0.0, 0.0, 0.0651], ["N", 0.1667, 0.3333, 0.0651], ["N", 0.3333, 0.6667, 0.0651], ["N", 0.3333, 0.1667, 0.0651], ["N", 0.5, 0.5, 0.0651], ["N", 0.6667, 0.8333, 0.0651], ["N", 0.5, 0.0, 0.0651], ["N", 0.6667, 0.3333, 0.0651], ["N", 0.8333, 0.6667, 0.0651], ["N", 0.8333, 0.1667, 0.0651], ["Ga", 0.0, 0.5, 0.1044], ["Ga", 0.1667, 0.8333, 0.1044], ["Ga", 0.0, 0.0, 0.1044], ["Ga", 0.1667, 0.3333, 0.1044], ["Ga", 0.3333, 0.6667, 0.1044], ["Ga", 0.3333, 0.1667, 0.1044], ["Ga", 0.5, 0.5, 0.1044], ["Ga", 0.6667, 0.8333, 0.1044], ["Ga", 0.5, 0.0, 0.1044], ["Ga", 0.6667, 0.3333, 0.1044], ["Ga", 0.8333, 0.6667, 0.1044], ["Ga", 0.8333, 0.1667, 0.1044], ["N", 0.1667, 0.6667, 0.1173], ["N", 0.3333, 1.0, 0.1173], ["N", 0.1667, 0.1667, 0.1173], ["N", 0.3333, 0.5, 0.1173], ["N", 0.5, 0.8333, 0.1173], ["N", 0.5, 0.3333, 0.1173], ["N", 0.6667, 0.6667, 0.1173], ["N", 0.8333, 1.0, 0.1173], ["N", 0.6667, 0.1667, 0.1173], ["N", 0.8333, 0.5, 0.1173], ["N", 0.0, 0.8333, 0.1173], ["N", 1.0, 0.3333, 0.1173], ["Ga", 0.1667, 0.6667, 0.1566], ["Ga", 0.3333, 1.0, 0.1566], ["Ga", 0.1667, 0.1667, 0.1566], ["Ga", 0.3333, 0.5, 0.1566], ["Ga", 0.5, 0.8333, 0.1566], ["Ga", 0.5, 0.3333, 0.1566], ["Ga", 0.6667, 0.6667, 0.1566], ["Ga", 0.8333, 1.0, 0.1566], ["Ga", 0.6667, 0.1667, 0.1566], ["Ga", 0.8333, 0.5, 0.1566], ["Ga", 0.0, 0.8333, 0.1566], ["Ga", 1.0, 0.3333, 0.1566], ["N", 0.0, 0.5, 0.1695], ["N", 0.1667, 0.8333, 0.1695], ["N", 0.0, 0.0, 0.1695], ["N", 0.1667, 0.3333, 0.1695], ["N", 0.3333, 0.6667, 0.1695], ["N", 0.3333, 0.1667, 0.1695], ["N", 0.5, 0.5, 0.1695], ["N", 0.6667, 0.8333, 0.1695], ["N", 0.5, 0.0, 0.1695], ["N", 0.6667, 0.3333, 0.1695], ["N", 0.8333, 0.6667, 0.1695], ["N", 0.8333, 0.1667, 0.1695], ["Ga", 0.0, 0.5, 0.2088], ["Ga", 0.1667, 0.8333, 0.2088], ["Ga", 0.0, 0.0, 0.2088], ["Ga", 0.1667, 0.3333, 0.2088], ["Ga", 0.3333, 0.6667, 0.2088], ["Ga", 0.3333, 0.1667, 0.2088], ["Ga", 0.5, 0.5, 0.2088], ["Ga", 0.6667, 0.8333, 0.2088], ["Ga", 0.5, 0.0, 0.2088], ["Ga", 0.6667, 0.3333, 0.2088], ["Ga", 0.8333, 0.6667, 0.2088], ["Ga", 0.8333, 0.1667, 0.2088], ["N", 0.1667, 0.6667, 0.2216], ["N", 0.3333, 1.0, 0.2216], ["N", 0.1667, 0.1667, 0.2216], ["N", 0.3333, 0.5, 0.2216], ["N", 0.5, 0.8333, 0.2216], ["N", 0.5, 0.3333, 0.2216], ["N", 0.6667, 0.6667, 0.2216], ["N", 0.8333, 1.0, 0.2216], ["N", 0.6667, 0.1667, 0.2216], ["N", 0.8333, 0.5, 0.2216], ["N", 0.0, 0.8333, 0.2216], ["N", 1.0, 0.3333, 0.2216], ["H", 0.3333, 1.0, 0.2421], ["H", 0.1667, 0.1667, 0.2421], ["H", 0.3333, 0.5, 0.2421], ["H", 0.5, 0.8333, 0.2421], ["H", 0.6667, 0.6667, 0.2421], ["H", 0.6667, 0.1667, 0.2421], ["H", 0.8333, 0.5, 0.2421], ["H", 0.0, 0.8333, 0.2421], ["H", 1.0, 0.3333, 0.2421], ["O", 0.4828, 0.5064, 0.9603], ["Nd", 0.2945, 0.073, 0.6151], ["O", 0.6475, 0.8293, 0.9612], ["O", 0.6604, 0.0017, 0.753], ["O", 0.4762, 0.6285, 0.6515], ["O", 0.493, 0.379, 0.8179], ["O", 0.4957, 0.9782, 0.9607], ["La", 0.184, 0.8625, 0.8119], ["La", 0.0039, 0.4654, 0.8134], ["O", 0.8134, 0.2567, 0.8134], ["La", 0.3499, 0.9088, 0.8755], ["Nd", 0.7039, 0.023, 0.6984], ["La", 0.5145, 0.3935, 0.7592], ["O", 0.8437, 0.1826, 0.9633], ["O", 0.9815, 0.4192, 0.8627], ["O", 0.8802, 0.8145, 0.7499], ["O", 0.8494, 0.7487, 0.6518], ["O", 0.9684, 0.6619, 0.824], ["O", 0.3275, 0.6542, 0.6002], ["O", 0.7832, 0.2667, 0.7123], ["O", 0.5602, 0.1423, 0.8807], ["La", 0.9319, 0.6267, 0.7483], ["O", 0.9104, 0.0167, 0.6785], ["La", 0.6033, 0.3252, 0.6987], ["O", 0.989, 0.9852, 0.9637], ["O", 0.2765, 0.2621, 0.7704], ["O", 0.381, 0.8381, 0.7966], ["Nd", 0.2847, 0.2988, 0.9362], ["La", 0.0208, 0.443, 0.6954], ["O", 0.8001, 0.7798, 0.9114], ["La", 0.998, 0.6664, 0.6293], ["O", 0.1273, 0.8566, 0.8919], ["Nd", 0.8581, 0.9719, 0.6303], ["O", 0.083, 0.0946, 0.915], ["O", 0.102, 0.0172, 0.8043], ["O", 0.5257, 0.1844, 0.7544], ["O", 0.4568, 0.6252, 0.8559], ["La", 0.425, 0.75, 0.9437], ["Nd", 0.8401, 0.012, 0.9345], ["La", 0.7219, 0.5777, 0.8174], ["La", 0.4915, 0.3055, 0.8664], ["O", 0.828, 0.656, 0.6006], ["O", 0.0023, 0.494, 0.6013], ["O", 0.2206, 0.5229, 0.9164], ["O", 0.651, 0.7883, 0.7104], ["O", 0.1883, 0.7833, 0.9634], ["O", 0.5131, 0.8379, 0.9035], ["Nd", 0.671, 0.7967, 0.7587], ["Nd", 0.862, 0.7866, 0.6961], ["O", 0.6599, 0.8225, 0.6041], ["O", 0.661, 0.7423, 0.807], ["La", 0.2513, 0.2484, 0.8163], ["O", 0.8561, 0.675, 0.9647], ["O", 0.1894, 0.39, 0.6722], ["O", 0.6465, 0.3451, 0.6008], ["La", 0.0461, 0.8385, 0.9382], ["Nd", 0.9627, 0.6204, 0.8747], ["La", 0.1574, 0.1745, 0.6895], ["La", 0.1975, 0.42, 0.7548], ["O", 0.4197, 0.4237, 0.5993], ["O", 0.4505, 0.9482, 0.7059], ["O", 0.2959, 0.0508, 0.8493], ["O", 0.3507, 0.1639, 0.9606], ["Nd", 0.6638, 0.7778, 0.8764], ["O", 0.8229, 0.2189, 0.9116], ["O", 0.748, 0.472, 0.7781], ["La", 0.6183, 0.5431, 0.6266], ["O", 0.9958, 0.4482, 0.7646], ["O", 0.1516, 0.3606, 0.9637], ["O", 0.4986, 0.3343, 0.9126], ["O", 0.2487, 0.2828, 0.8667], ["O", 0.4058, 0.355, 0.7101], ["La", 0.1824, 0.4797, 0.6297], ["O", 0.1682, 0.8455, 0.6018], ["O", 0.7115, 0.5264, 0.7231], ["O", 0.6953, 0.3557, 0.9611], ["La", 0.7502, 0.262, 0.6287], ["O", 0.2411, 0.57, 0.7187], ["La", 0.0951, 0.0258, 0.7556], ["O", 0.918, 0.5632, 0.9185], ["La", 0.9786, 0.402, 0.9379], ["O", 0.228, 0.7024, 0.6524], ["O", 0.0106, 0.6566, 0.7031], ["O", 0.8542, 0.1608, 0.603], ["La", 0.472, 0.8271, 0.6301], ["O", 0.1139, 0.963, 0.7101], ["La", 0.7895, 0.1899, 0.866], ["Nd", 0.5691, 0.1721, 0.9334], ["O", 0.7155, 0.5389, 0.8649], ["O", 0.958, 0.4299, 0.6523], ["La", 0.2308, 0.8546, 0.6871], ["O", 0.8408, 0.0099, 0.8704], ["O", 0.0716, 0.2157, 0.7295], ["O", 0.2045, 0.4411, 0.8095], ["O", 0.455, 0.5799, 0.7641], ["La", 0.4159, 0.9413, 0.7529], ["La", 0.422, 0.571, 0.6951], ["La", 0.0806, 0.0394, 0.8734], ["O", 0.2237, 0.7065, 0.8527], ["La", 0.7579, 0.2435, 0.7652], ["O", 0.4809, 0.0188, 0.6035], ["La", 0.4221, 0.6636, 0.8108], ["Nd", 0.2301, 0.497, 0.8722], ["O", 0.6767, 0.0278, 0.6522], ["Nd", 0.692, 0.5513, 0.9339], ["O", 0.1686, 0.8565, 0.7643], ["O", 0.645, 0.389, 0.6568], ["O", 0.06, 0.0412, 0.6024], ["O", 0.2588, 0.041, 0.6575]]}, "structure_after_r2scan": {"lattice_angstrom": [[9.567, 5.524, 0.0], [-9.567, 5.524, 0.0], [0.0, 0.0, 49.758]], "sites_fractional": [["Ga", 0.9995, 0.501, 0.5653], ["Ga", 0.1604, 0.8279, 0.5649], ["Ga", 0.0036, 0.9997, 0.5668], ["Ga", 0.1678, 0.3358, 0.5573], ["Ga", 0.3324, 0.6696, 0.564], ["Ga", 0.3375, 0.1717, 0.5543], ["Ga", 0.4859, 0.4886, 0.5652], ["Ga", 0.6645, 0.8295, 0.5671], ["Ga", 0.5001, 0.0054, 0.5668], ["Ga", 0.6687, 0.3366, 0.565], ["Ga", 0.8291, 0.6627, 0.5646], ["Ga", 0.8354, 0.1621, 0.5668], ["N", 0.1654, 0.6672, 0.5509], ["N", 0.3301, 0.9988, 0.5513], ["N", 0.1661, 0.1671, 0.5501], ["N", 0.3317, 0.503, 0.5496], ["N", 0.502, 0.8387, 0.5525], ["N", 0.5042, 0.336, 0.5491], ["N", 0.6573, 0.6598, 0.5526], ["N", 0.8351, 0.9959, 0.5528], ["N", 0.6694, 0.1672, 0.5526], ["N", 0.8346, 0.4996, 0.5507], ["N", 0.9972, 0.8332, 0.5516], ["N", 0.9981, 0.3313, 0.5515], ["Ga", 0.1661, 0.6663, 0.5121], ["Ga", 0.3332, 0.9962, 0.5113], ["Ga", 0.1637, 0.1649, 0.5101], ["Ga", 0.3352, 0.5025, 0.5108], ["Ga", 0.5015, 0.8348, 0.513], ["Ga", 0.5043, 0.3371, 0.5104], ["Ga", 0.6658, 0.6666, 0.5131], ["Ga", 0.8329, 0.9989, 0.5132], ["Ga", 0.6671, 0.1666, 0.5131], ["Ga", 0.8338, 0.5004, 0.5122], ["Ga", 0.9992, 0.833, 0.5126], ["Ga", 0.997, 0.3331, 0.5117], ["N", 0.0, 0.5, 0.4988], ["N", 0.1667, 0.8333, 0.4988], ["N", 0.0, 0.0, 0.4988], ["N", 0.1667, 0.3333, 0.4988], ["N", 0.3333, 0.6667, 0.4988], ["N", 0.3333, 0.1667, 0.4988], ["N", 0.5, 0.5, 0.4988], ["N", 0.6667, 0.8333, 0.4988], ["N", 0.5, 0.0, 0.4988], ["N", 0.6667, 0.3333, 0.4988], ["N", 0.8333, 0.6667, 0.4988], ["N", 0.8333, 0.1667, 0.4988], ["Ga", 0.0, 0.5, 0.4595], ["Ga", 0.1667, 0.8333, 0.4595], ["Ga", 0.0, 0.0, 0.4595], ["Ga", 0.1667, 0.3333, 0.4595], ["Ga", 0.3333, 0.6667, 0.4595], ["Ga", 0.3333, 0.1667, 0.4595], ["Ga", 0.5, 0.5, 0.4595], ["Ga", 0.6667, 0.8333, 0.4595], ["Ga", 0.5, 0.0, 0.4595], ["Ga", 0.6667, 0.3333, 0.4595], ["Ga", 0.8333, 0.6667, 0.4595], ["Ga", 0.8333, 0.1667, 0.4595], ["N", 0.1667, 0.6667, 0.4466], ["N", 0.3333, 1.0, 0.4466], ["N", 0.1667, 0.1667, 0.4466], ["N", 0.3333, 0.5, 0.4466], ["N", 0.5, 0.8333, 0.4466], ["N", 0.5, 0.3333, 0.4466], ["N", 0.6667, 0.6667, 0.4466], ["N", 0.8333, 1.0, 0.4466], ["N", 0.6667, 0.1667, 0.4466], ["N", 0.8333, 0.5, 0.4466], ["N", 0.0, 0.8333, 0.4466], ["N", 1.0, 0.3333, 0.4466], ["Ga", 0.1667, 0.6667, 0.4073], ["Ga", 0.3333, 1.0, 0.4073], ["Ga", 0.1667, 0.1667, 0.4073], ["Ga", 0.3333, 0.5, 0.4073], ["Ga", 0.5, 0.8333, 0.4073], ["Ga", 0.5, 0.3333, 0.4073], ["Ga", 0.6667, 0.6667, 0.4073], ["Ga", 0.8333, 1.0, 0.4073], ["Ga", 0.6667, 0.1667, 0.4073], ["Ga", 0.8333, 0.5, 0.4073], ["Ga", 0.0, 0.8333, 0.4073], ["Ga", 1.0, 0.3333, 0.4073], ["N", 0.0, 0.5, 0.3944], ["N", 0.1667, 0.8333, 0.3944], ["N", 0.0, 0.0, 0.3944], ["N", 0.1667, 0.3333, 0.3944], ["N", 0.3333, 0.6667, 0.3944], ["N", 0.3333, 0.1667, 0.3944], ["N", 0.5, 0.5, 0.3944], ["N", 0.6667, 0.8333, 0.3944], ["N", 0.5, 0.0, 0.3944], ["N", 0.6667, 0.3333, 0.3944], ["N", 0.8333, 0.6667, 0.3944], ["N", 0.8333, 0.1667, 0.3944], ["Ga", 0.0, 0.5, 0.3551], ["Ga", 0.1667, 0.8333, 0.3551], ["Ga", 0.0, 0.0, 0.3551], ["Ga", 0.1667, 0.3333, 0.3551], ["Ga", 0.3333, 0.6667, 0.3551], ["Ga", 0.3333, 0.1667, 0.3551], ["Ga", 0.5, 0.5, 0.3551], ["Ga", 0.6667, 0.8333, 0.3551], ["Ga", 0.5, 0.0, 0.3551], ["Ga", 0.6667, 0.3333, 0.3551], ["Ga", 0.8333, 0.6667, 0.3551], ["Ga", 0.8333, 0.1667, 0.3551], ["N", 0.1667, 0.6667, 0.3422], ["N", 0.3333, 1.0, 0.3422], ["N", 0.1667, 0.1667, 0.3422], ["N", 0.3333, 0.5, 0.3422], ["N", 0.5, 0.8333, 0.3422], ["N", 0.5, 0.3333, 0.3422], ["N", 0.6667, 0.6667, 0.3422], ["N", 0.8333, 1.0, 0.3422], ["N", 0.6667, 0.1667, 0.3422], ["N", 0.8333, 0.5, 0.3422], ["N", 0.0, 0.8333, 0.3422], ["N", 1.0, 0.3333, 0.3422], ["H", 0.3333, 1.0, 0.3217], ["H", 0.1667, 0.1667, 0.3217], ["H", 0.3333, 0.5, 0.3217], ["H", 0.5, 0.8333, 0.3217], ["H", 0.6667, 0.6667, 0.3217], ["H", 0.6667, 0.1667, 0.3217], ["H", 0.8333, 0.5, 0.3217], ["H", 0.0, 0.8333, 0.3217], ["H", 1.0, 0.3333, 0.3217], ["Ga", 0.9968, 0.4982, 0.0083], ["Ga", 0.1733, 0.8296, 0.9986], ["Ga", 0.0005, 0.0008, 0.0002], ["Ga", 0.1642, 0.3326, 0.9984], ["Ga", 0.333, 0.6635, 0.0086], ["Ga", 0.3314, 0.1639, 0.998], ["Ga", 0.5027, 0.5022, 0.9964], ["Ga", 0.6723, 0.8348, 0.9981], ["Ga", 0.4989, 0.0014, 0.9962], ["Ga", 0.6674, 0.3351, 0.9978], ["Ga", 0.84, 0.6723, 0.0003], ["Ga", 0.8298, 0.1655, 0.9979], ["N", 0.1659, 0.6634, 0.0151], ["N", 0.3354, 0.9989, 0.012], ["N", 0.1673, 0.1695, 0.0125], ["N", 0.3349, 0.497, 0.0128], ["N", 0.5006, 0.8343, 0.0117], ["N", 0.5002, 0.3349, 0.0112], ["N", 0.6682, 0.6672, 0.0119], ["N", 0.8323, 0.0017, 0.0128], ["N", 0.6638, 0.1664, 0.0116], ["N", 0.8313, 0.5001, 0.0137], ["N", 0.009, 0.8362, 0.0131], ["N", 0.9979, 0.331, 0.0131], ["Ga", 0.1664, 0.6685, 0.0544], ["Ga", 0.3344, 0.0008, 0.0511], ["Ga", 0.1671, 0.1664, 0.0514], ["Ga", 0.334, 0.4964, 0.0525], ["Ga", 0.5037, 0.8374, 0.0521], ["Ga", 0.4997, 0.3333, 0.0506], ["Ga", 0.6661, 0.6665, 0.0512], ["Ga", 0.8334, 0.0003, 0.0516], ["Ga", 0.666, 0.1667, 0.0509], ["Ga", 0.8298, 0.4996, 0.0529], ["Ga", 0.0015, 0.8343, 0.0518], ["Ga", 0.9995, 0.3299, 0.0526], ["N", 0.0, 0.5, 0.0651], ["N", 0.1667, 0.8333, 0.0651], ["N", 0.0, 0.0, 0.0651], ["N", 0.1667, 0.3333, 0.0651], ["N", 0.3333, 0.6667, 0.0651], ["N", 0.3333, 0.1667, 0.0651], ["N", 0.5, 0.5, 0.0651], ["N", 0.6667, 0.8333, 0.0651], ["N", 0.5, 0.0, 0.0651], ["N", 0.6667, 0.3333, 0.0651], ["N", 0.8333, 0.6667, 0.0651], ["N", 0.8333, 0.1667, 0.0651], ["Ga", 0.0, 0.5, 0.1044], ["Ga", 0.1667, 0.8333, 0.1044], ["Ga", 0.0, 0.0, 0.1044], ["Ga", 0.1667, 0.3333, 0.1044], ["Ga", 0.3333, 0.6667, 0.1044], ["Ga", 0.3333, 0.1667, 0.1044], ["Ga", 0.5, 0.5, 0.1044], ["Ga", 0.6667, 0.8333, 0.1044], ["Ga", 0.5, 0.0, 0.1044], ["Ga", 0.6667, 0.3333, 0.1044], ["Ga", 0.8333, 0.6667, 0.1044], ["Ga", 0.8333, 0.1667, 0.1044], ["N", 0.1667, 0.6667, 0.1173], ["N", 0.3333, 1.0, 0.1173], ["N", 0.1667, 0.1667, 0.1173], ["N", 0.3333, 0.5, 0.1173], ["N", 0.5, 0.8333, 0.1173], ["N", 0.5, 0.3333, 0.1173], ["N", 0.6667, 0.6667, 0.1173], ["N", 0.8333, 1.0, 0.1173], ["N", 0.6667, 0.1667, 0.1173], ["N", 0.8333, 0.5, 0.1173], ["N", 0.0, 0.8333, 0.1173], ["N", 1.0, 0.3333, 0.1173], ["Ga", 0.1667, 0.6667, 0.1566], ["Ga", 0.3333, 1.0, 0.1566], ["Ga", 0.1667, 0.1667, 0.1566], ["Ga", 0.3333, 0.5, 0.1566], ["Ga", 0.5, 0.8333, 0.1566], ["Ga", 0.5, 0.3333, 0.1566], ["Ga", 0.6667, 0.6667, 0.1566], ["Ga", 0.8333, 1.0, 0.1566], ["Ga", 0.6667, 0.1667, 0.1566], ["Ga", 0.8333, 0.5, 0.1566], ["Ga", 0.0, 0.8333, 0.1566], ["Ga", 1.0, 0.3333, 0.1566], ["N", 0.0, 0.5, 0.1695], ["N", 0.1667, 0.8333, 0.1695], ["N", 0.0, 0.0, 0.1695], ["N", 0.1667, 0.3333, 0.1695], ["N", 0.3333, 0.6667, 0.1695], ["N", 0.3333, 0.1667, 0.1695], ["N", 0.5, 0.5, 0.1695], ["N", 0.6667, 0.8333, 0.1695], ["N", 0.5, 0.0, 0.1695], ["N", 0.6667, 0.3333, 0.1695], ["N", 0.8333, 0.6667, 0.1695], ["N", 0.8333, 0.1667, 0.1695], ["Ga", 0.0, 0.5, 0.2088], ["Ga", 0.1667, 0.8333, 0.2088], ["Ga", 0.0, 0.0, 0.2088], ["Ga", 0.1667, 0.3333, 0.2088], ["Ga", 0.3333, 0.6667, 0.2088], ["Ga", 0.3333, 0.1667, 0.2088], ["Ga", 0.5, 0.5, 0.2088], ["Ga", 0.6667, 0.8333, 0.2088], ["Ga", 0.5, 0.0, 0.2088], ["Ga", 0.6667, 0.3333, 0.2088], ["Ga", 0.8333, 0.6667, 0.2088], ["Ga", 0.8333, 0.1667, 0.2088], ["N", 0.1667, 0.6667, 0.2216], ["N", 0.3333, 1.0, 0.2216], ["N", 0.1667, 0.1667, 0.2216], ["N", 0.3333, 0.5, 0.2216], ["N", 0.5, 0.8333, 0.2216], ["N", 0.5, 0.3333, 0.2216], ["N", 0.6667, 0.6667, 0.2216], ["N", 0.8333, 1.0, 0.2216], ["N", 0.6667, 0.1667, 0.2216], ["N", 0.8333, 0.5, 0.2216], ["N", 0.0, 0.8333, 0.2216], ["N", 1.0, 0.3333, 0.2216], ["H", 0.3333, 1.0, 0.2421], ["H", 0.1667, 0.1667, 0.2421], ["H", 0.3333, 0.5, 0.2421], ["H", 0.5, 0.8333, 0.2421], ["H", 0.6667, 0.6667, 0.2421], ["H", 0.6667, 0.1667, 0.2421], ["H", 0.8333, 0.5, 0.2421], ["H", 0.0, 0.8333, 0.2421], ["H", 1.0, 0.3333, 0.2421], ["O", 0.4932, 0.5123, 0.9594], ["Nd", 0.2819, 0.0615, 0.6157], ["O", 0.6597, 0.84, 0.9617], ["O", 0.667, 0.0024, 0.7516], ["O", 0.4666, 0.6246, 0.6508], ["O", 0.5104, 0.391, 0.8195], ["O", 0.5026, 0.9899, 0.959], ["La", 0.1998, 0.8721, 0.8136], ["La", 0.0095, 0.4703, 0.8129], ["O", 0.83, 0.2569, 0.8144], ["La", 0.3637, 0.9184, 0.8784], ["Nd", 0.7048, 0.0227, 0.6985], ["La", 0.5309, 0.4022, 0.761], ["O", 0.8333, 0.1835, 0.9616], ["O", 0.9992, 0.4289, 0.8628], ["O", 0.8871, 0.8208, 0.7496], ["O", 0.8467, 0.7556, 0.6517], ["O", 0.9822, 0.6699, 0.8257], ["O", 0.3334, 0.6588, 0.6], ["O", 0.789, 0.2625, 0.7121], ["O", 0.5853, 0.1504, 0.8808], ["La", 0.9412, 0.6359, 0.7488], ["O", 0.9152, 0.0221, 0.6786], ["La", 0.6076, 0.3277, 0.6994], ["O", 0.9823, 0.9865, 0.9643], ["O", 0.29, 0.2704, 0.7716], ["O", 0.3944, 0.8518, 0.7965], ["Nd", 0.3016, 0.3019, 0.9354], ["La", 0.023, 0.4462, 0.6964], ["O", 0.8104, 0.7839, 0.9145], ["La", 0.9903, 0.6637, 0.631], ["O", 0.1305, 0.8591, 0.8924], ["Nd", 0.8566, 0.9693, 0.6317], ["O", 0.0919, 0.1049, 0.9157], ["O", 0.123, 0.0308, 0.8068], ["O", 0.5426, 0.1948, 0.7532], ["O", 0.4739, 0.6442, 0.8559], ["La", 0.4445, 0.7539, 0.9426], ["Nd", 0.8463, 0.0123, 0.9333], ["La", 0.7378, 0.5951, 0.8181], ["La", 0.5075, 0.3116, 0.8676], ["O", 0.8243, 0.6538, 0.6007], ["O", 0.0045, 0.4967, 0.6016], ["O", 0.2419, 0.5412, 0.915], ["O", 0.6599, 0.792, 0.7093], ["O", 0.1878, 0.7836, 0.9639], ["O", 0.5561, 0.858, 0.9054], ["Nd", 0.6768, 0.7999, 0.757], ["Nd", 0.8745, 0.8044, 0.6965], ["O", 0.6632, 0.8252, 0.6043], ["O", 0.6737, 0.7526, 0.8044], ["La", 0.2685, 0.2645, 0.8172], ["O", 0.8659, 0.6749, 0.9648], ["O", 0.1878, 0.3923, 0.6733], ["O", 0.6516, 0.3448, 0.6009], ["La", 0.0534, 0.8527, 0.9394], ["Nd", 0.978, 0.6302, 0.8749], ["La", 0.1655, 0.1801, 0.6905], ["La", 0.2102, 0.4276, 0.7549], ["O", 0.4178, 0.4189, 0.5988], ["O", 0.4598, 0.9538, 0.7054], ["O", 0.317, 0.0637, 0.8526], ["O", 0.3172, 0.152, 0.9618], ["Nd", 0.6857, 0.778, 0.8775], ["O", 0.8415, 0.2143, 0.9102], ["O", 0.7658, 0.4822, 0.7804], ["La", 0.6148, 0.5436, 0.6273], ["O", 0.0043, 0.45, 0.7639], ["O", 0.1618, 0.3614, 0.9626], ["O", 0.5145, 0.3367, 0.9131], ["O", 0.2674, 0.2995, 0.8682], ["O", 0.4088, 0.3582, 0.7096], ["La", 0.1903, 0.4926, 0.6316], ["O", 0.1607, 0.8389, 0.6017], ["O", 0.7157, 0.524, 0.7253], ["O", 0.6924, 0.3583, 0.9614], ["La", 0.753, 0.2635, 0.6296], ["O", 0.2474, 0.5794, 0.7187], ["La", 0.1027, 0.0324, 0.7573], ["O", 0.9134, 0.544, 0.9173], ["La", 0.0076, 0.4103, 0.9342], ["O", 0.2321, 0.7119, 0.6523], ["O", 0.0112, 0.6653, 0.7023], ["O", 0.8525, 0.1587, 0.6032], ["La", 0.476, 0.8333, 0.6301], ["O", 0.1194, 0.9695, 0.7114], ["La", 0.8068, 0.1887, 0.8634], ["Nd", 0.628, 0.1809, 0.9319], ["O", 0.7387, 0.5759, 0.8664], ["O", 0.9585, 0.4368, 0.6531], ["La", 0.2345, 0.8573, 0.6881], ["O", 0.8563, 0.0039, 0.8687], ["O", 0.0798, 0.2189, 0.7315], ["O", 0.2195, 0.4569, 0.8113], ["O", 0.4655, 0.5892, 0.7628], ["La", 0.4242, 0.9503, 0.7527], ["La", 0.4276, 0.5761, 0.6957], ["La", 0.0972, 0.05, 0.8741], ["O", 0.2411, 0.7229, 0.8542], ["La", 0.7711, 0.2447, 0.7636], ["O", 0.4741, 0.0195, 0.6031], ["La", 0.4401, 0.6805, 0.811], ["Nd", 0.2478, 0.5097, 0.8705], ["O", 0.6787, 0.0272, 0.6521], ["Nd", 0.7057, 0.5479, 0.9337], ["O", 0.176, 0.8619, 0.7655], ["O", 0.6464, 0.3936, 0.6568], ["O", 0.0555, 0.0369, 0.6027], ["O", 0.2508, 0.0371, 0.6582]]}, "definitions": "The barrier for holes is the channel's valence edge less the insulator's, and that for electrons is the insulator's conduction edge less the channel's. By our own rule, the glass's valence edge passes over one filled level for every 20 anions, which in oxides usually puts it 0.2 to 0.7 eV under the highest, and with nitrogen can put it further. Its conduction edge passes over up to as many empty levels that are spread over fewer than ten atoms.", "run_times": ["r²SCAN and HSE06 on the channel's crystal in our DFT code (4 atoms): 11 s on 16 vCPUs (Intel Xeon).", "melt, quench and vibrations of the glass with PET-MAD, 6 runs (90 atoms): 1,825 to 2,388 s each on 4 vCPUs (AMD EPYC).", "r²SCAN relaxation of the glass in our DFT code, 6 runs (90 atoms): 134 to 750 s each on 16 vCPUs (AMD EPYC, Intel Xeon).", "levels of the glass in our DFT code, once with HSE06 and twice with dielectric-dependent PBE0, 6 runs (90 atoms): 271 to 945 s each on 16 vCPUs (AMD EPYC, Intel Xeon).", "melt and quench of the insulator on the channel with PET-MAD, 10 runs (277 atoms): 642 to 1,619 s each on 16 vCPUs (AMD EPYC, Intel Xeon).", "r²SCAN relaxation of the stack in our DFT code, 10 runs (367 atoms): 514 to 1,457 s each on 16 vCPUs (Intel Xeon)."]}